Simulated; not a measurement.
{"formula": "LaFeRhGe2", "space_group": "I-4m2", "property": "orbital make-up of the electronic states", "method": {"name": "r²SCAN, with Löwdin's projections of the states", "program": "our DFT code", "known_error": "In our tests on 61 crystals, our DFT code and VASP agreed within 0.05 eV on a centre and 1 point on a share nine times in ten, but another choice of orbitals often changes a share by 10 to 60% of itself, and typically moves a centre by 0.1 eV, or by 0.3 for an early metal's d and 0.7 for a metal's p."}, "notes": ["Our DFT code projects the states on free atoms' orbitals, made orthogonal by Löwdin's method, and our own script averages over energy, so counts and shares are approximate.", "A shell's centre is the mean energy of the middle 80% of its filled states, over all its element's atoms, and its marks are the means around their 10% and 90% points. Its count includes its share of the bonds, so a formally empty shell has one too.", "Energies are from the Fermi level, and states are counted down to −12 eV, or −17 for La 5d, Ge 4s and Ge 4p. A shell may have gaps between its marks, so its centre is a mean and needn't be a level. Weight in a distant band can pull a mark far out, and the centre too.", "Densities of states are of both spins, and are converged to about 5%, except beside narrow peaks and in dips. Those at the Fermi level are averaged over about 0.1 eV, so beside a steep edge they take in its tail.", "The rest of the states lies in shells that aren't named, such as most elements' outer s, or in no orbital, as between the atoms. Most metals' empty p shells aren't projected on, so their neighbours' counts and shares take in part of that weight.", "The d shell of La is wide enough to take in part of the neighbours' states, so its weight in the filled states and at the Fermi level can be too high.", "The f shell of La is empty in the free atom, so its count is mixed in from other states, and its weight in the filled states and at the Fermi level depends much on the projection.", "The remaining notes are on the crystal's structure and ground state.", "r²SCAN puts the magnetic metals Cr, Fe and Co too low in energy beside many of their compounds, so one that has been made can seem unstable, most of all where that element is among its competing phases.", "r²SCAN can give a metal moments that are too large, or that the real one lacks, and can choose the wrong order."], "caution": "The crystal's structure or ground state is in some doubt; see the notes after the results.", "values": {"filled_shells": {"La 5d": {"electrons_per_atom": 2.2, "centre_eV": -2.74, "lower_mark_eV": -8.1, "upper_mark_eV": -0.5}, "La 4f": {"electrons_per_atom": 0.2, "centre_eV": -2.0, "lower_mark_eV": -5.4, "upper_mark_eV": -0.3}, "Fe 3d": {"electrons_per_atom": 6.6, "centre_eV": -3.04, "lower_mark_eV": -4.5, "upper_mark_eV": -0.8}, "Rh 4d": {"electrons_per_atom": 8.4, "centre_eV": -2.81, "lower_mark_eV": -4.7, "upper_mark_eV": -1.0}, "Ge 4s": {"electrons_per_atom": 1.4, "centre_eV": -9.18, "lower_mark_eV": -10.3, "upper_mark_eV": -5.0}, "Ge 4p": {"electrons_per_atom": 2.9, "centre_eV": -3.24, "lower_mark_eV": -5.7, "upper_mark_eV": -1.0}}, "states_at_the_fermi_level_per_eV_per_atom": 0.44, "mean_states_per_eV_per_atom_in_ranges_from_the_fermi_level": {"−1.5 to 0 eV": 0.69, "−0.3 to 0 eV": 0.41, "0 to 0.3 eV": 0.75, "0 to 1.5 eV": 0.69}, "shares_at_the_fermi_level_percent": {"Fe 3d": 38, "Rh 4d": 22, "Ge 4p": 16, "La 5d": 15, "La 4f": 2, "Ge 4s": 2, "the rest": 5}, "states_at_the_fermi_level_per_eV_per_atom_of_its_element": {"La 5d": 0.34, "La 4f": 0.053, "Fe 3d": 0.84, "Rh 4d": 0.49, "Ge 4s": 0.019, "Ge 4p": 0.17}}, "structure": {"cell": {"a": 4.187, "c": 10.605}, "sites": [["La", "2a", 0, 0, 0], ["Fe", "2c", 0, 0.5, 0.25], ["Rh", "2d", 0, 0.5, 0.75], ["Ge", "4e", 0, 0, 0.3732]], "relaxed_in": "r²SCAN", "starting_structure": "a calculated one, made by putting other elements into a structure from the Materials Project or the Crystallography Open Database and relaxing it with the learned potential PET-OMat"}, "ground_state": {"method": "r²SCAN", "program": "our DFT code", "energy_above_hull_meV_per_atom": 60, "magnetic_order": "antiferromagnetic"}, "notes_on_the_results": {"notes": ["Within 1.5 eV of the Fermi level the density of states, per eV and atom and averaged over about 0.1 eV, is highest (1.07) at −1.10 eV. It stays above half of that from −1.88 to −0.33 eV, which reaches beyond those 1.5 eV. Within 1.5 eV of the Fermi level it is lowest (0.39) at −0.15 eV.", "The remaining notes are on the crystal's structure and ground state.", "In its magnetic order, a distortion strains the crystal by up to 0.3%, which is averaged out in the structure that is given."]}, "run_times": {"this_property": ["Our DFT code, r²SCAN single point with density of states (10 atoms, 294 k-points, 1,859-point k-mesh for the density of states, spin-polarised): 2.4 min on 16 vCPUs (AMD EPYC)."]}}